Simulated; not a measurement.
{"formula": "CuZn2IrO6", "space_group": "P2_1/c", "property": "orbital make-up of the electronic states", "method": {"name": "r²SCAN+U (U = 3 eV on Cu), with Löwdin's projections of the states", "program": "our DFT code", "known_error": "In our tests on eleven compounds of Cr to Ni, VASP's U, which acts on other orbitals than our DFT code's, gave the d states 1 to 9 points more of the valence edge, in one made the lowest empty state another band's, and moved the d states' centre up by up to 0.4 eV and the anion's p down by up to 0.6 in the five where those were compared, while another choice of orbitals often changes a share by 10 to 60% of itself."}, "notes": ["Our DFT code projects the states on free atoms' orbitals, made orthogonal by Löwdin's method, and our own script averages over energy, so counts and shares are approximate.", "A shell's centre is the mean energy of the middle 80% of its filled states, over all its element's atoms, and its marks are the means around their 10% and 90% points. Its count includes its share of the bonds, so a formally empty shell has one too.", "What a shell has below the lowest energy that is counted, as in the 2s bands of N, O and F, is left out, so its count can be short.", "In our tests against measurement (in arXiv:1505.05245 and arXiv:2007.11150), r²SCAN put the d states of Zn and Cd 1.6 to 3.2 eV too high.", "Energies are from the Fermi level, and states are counted down to −12 eV, or −17 for Zn 3d. A shell may have gaps between its marks, so its centre is a mean and needn't be a level. Weight in a distant band can pull a mark far out, and the centre too.", "The U lowers the filled states of the shell that it acts on and raises the empty ones, so these figures depend on its size.", "Densities of states are of both spins, and are converged to about 5%, except beside narrow peaks and in dips. Those at the Fermi level are averaged over about 0.1 eV, so beside a steep edge they take in its tail.", "The rest of the states lies in shells that aren't named, such as most elements' outer s, or in no orbital, as between the atoms. Most metals' empty p shells aren't projected on, so their neighbours' counts and shares take in part of that weight.", "These states are calculated without spin–orbit coupling, which would split Ir 5d.", "The remaining notes are on the crystal's structure and ground state.", "The ground state's two gaps alone don't show whether spin–orbit coupling has inverted the bands.", "The magnetic orders were compared without spin–orbit coupling, which is strong on Ir, and can change which is lowest.", "r²SCAN+U can choose the wrong magnetic order, or give one to a crystal that really has none."], "caution": "The crystal's structure or ground state is in some doubt; see the notes after the results.", "values": {"filled_shells": {"Cu 3d": {"electrons_per_atom": 9.2, "centre_eV": -3.94, "lower_mark_eV": -6.1, "upper_mark_eV": -2.1}, "Zn 3d": {"electrons_per_atom": 9.9, "centre_eV": -5.1, "lower_mark_eV": -6.3, "upper_mark_eV": -3.2}, "Ir 5d": {"electrons_per_atom": 6.1, "centre_eV": -4.97, "lower_mark_eV": -7.6, "upper_mark_eV": -0.7}, "O 2p": {"electrons_per_atom": 5.0, "centre_eV": -3.68, "lower_mark_eV": -7.0, "upper_mark_eV": -1.0}}, "states_at_the_fermi_level_per_eV_per_atom": 0.057, "mean_states_per_eV_per_atom_in_ranges_from_the_fermi_level": {"−1.5 to 0 eV": 0.53, "−0.3 to 0 eV": 0.28, "0 to 0.3 eV": 0.14, "0 to 1.5 eV": 0.22}, "shares_at_the_fermi_level_percent": {"O 2p": 53, "Ir 5d": 38, "Cu 3d": 3, "Zn 3d": 2, "the rest": 5}, "states_at_the_fermi_level_per_eV_per_atom_of_its_element": {"Cu 3d": 0.015, "Zn 3d": 0.005, "Ir 5d": 0.22, "O 2p": 0.051}}, "structure": {"cell": {"a": 4.891, "b": 5.037, "c": 9.821, "beta": 119.7}, "sites": [["Cu", "2a", 0, 0, 0], ["Zn", "4e", 0.2603, 0.0405, 0.7389], ["Ir", "2d", 0.5, 0, 0.5], ["O", "4e", 0.1506, 0.1138, 0.3044], ["O", "4e", 0.2412, 0.6932, 0.0568], ["O", "4e", 0.409, 0.2037, 0.1063]], "relaxed_in": "r²SCAN+U (U = 3 eV on Cu)", "starting_structure": "a calculated one from the Alexandria database"}, "ground_state": {"method": "r²SCAN+U", "program": "our DFT code", "energy_above_hull_meV_per_atom": 61, "magnetic_order": "antiferromagnetic"}, "notes_on_the_results": {"notes": ["Within 1.5 eV of the Fermi level the density of states, per eV and atom and averaged over about 0.1 eV, is highest (0.87) at the lower end of that range. Unaveraged, it is under 0.002, as in a gap or a very light band, from about +1.18 to +1.38 eV.", "The remaining notes are on the crystal's structure and ground state.", "The electrons with a U may settle in several states, and this is the lowest that a search found in this cell.", "The crystal comes out as a metal with its U, which suits insulators: a U favours moments, and an order of charges or orbitals that would open a gap can be missed."]}, "run_times": {"this_property": ["Our DFT code, r²SCAN+U single point with density of states (20 atoms, 144 k-points, 1,456-point k-mesh for the density of states, spin-polarised): 3.4 min on 16 vCPUs (AMD EPYC)."]}}